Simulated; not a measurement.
{"formula": "Na3HoCl6", "space_group": "P2_1/c", "property": "phonon spectrum", "method": {"name": "harmonic phonons by finite displacements in r²SCAN+rVV10", "program": "Our DFT code for the forces and phonopy 4.13 for the interpolation, with our own scripts for the force constants and sums", "known_error": "In our tests of r²SCAN on insulators without moments, the highest optical frequency at Γ, without any longitudinal shift, was typically 1.3% from the measured one (91 crystals) and the entropy at 298 K 1.2% (62), with nine in ten within about 6 and 4%, but one soft polar mode was 30% too low."}, "notes": ["The force constants are from frozen waves at 8 distinct wavevectors, on a superlattice that is at least 13 Å across.", "The LO–TO splitting is from Born charges and ε∞ found by perturbation theory in our DFT code with r²SCAN.", "The optical frequencies at Γ are without the shift of the longitudinal modes.", "The sums over the modes are given whether or not the crystal survives to each temperature, and leave out anharmonicity and thermal expansion.", "The sums also lack the part of the 4f electrons that are held in the core.", "An instability between the calculated wavevectors could be missed, as could a weak one to a uniform strain.", "The Debye temperature is that of a Debye spectrum with the same mean frequency, and can lie far from the usual one, which rests on the sound waves.", "The dispersion's lines are in the reciprocal axes of the conventional cell, and run from Γ up to the wave that doubles the primitive cell. A point with * is interpolated, which is least sure for the lowest branches, and can make a real mode imaginary. At ζ = 0 the longitudinal modes have their shift for that direction.", "Wavevectors q are in the reciprocal axes of the conventional cell.", "Our tests of these vibrations against measurement had no crystal with a partly filled 4f shell in the core.", "The remaining notes are on the crystal's structure and ground state.", "Ho is calculated as trivalent, with its 4f electrons held in the core, so their moment and levels are left out. Its PAW file is pslibrary's, regenerated with an added f projector that was set by agreement with VASP.", "The gap in r²SCAN+rVV10 is usually too narrow, but the 4f levels that are left out, above all Pr's and Tb's, can really lie inside a wide gap, and make the real one narrower still."], "caution": "The crystal's structure or ground state is in some doubt; see the notes after the results.", "structure": {"cell": {"a": 6.688, "b": 7.215, "c": 11.913, "beta": 122.94}, "sites": [["Na", "2a", 0, 0, 0], ["Na", "4e", 0.2079, 0.0884, 0.7422], ["Ho", "2d", 0.5, 0, 0.5], ["Cl", "4e", 0.1129, 0.1799, 0.4316], ["Cl", "4e", 0.2529, 0.8074, 0.921], ["Cl", "4e", 0.4052, 0.0614, 0.2583]], "relaxed_in": "r²SCAN+rVV10", "starting_structure": "a measured one from the Crystallography Open Database"}, "values": {"has_imaginary_modes": false, "highest_frequency_cm-1": 301, "optical_frequencies_at_gamma_cm-1": [22, 32, 54, 59, 60, 64, 64, 74, 74, 84, 85, 88, 90, 93, 94, 96, 98, 103, 105, 105, 109, 110, 117, 122, 126, 126, 129, 138, 143, 150, 152, 153, 154, 158, 161, 164, 166, 180, 185, 186, 189, 198, 201, 212, 216, 224, 232, 233, 236, 241, 244, 244, 246, 261, 261, 280, 280], "highest_longitudinal_frequency_at_gamma_cm-1": 301, "frequencies_at_zone_boundary_cm-1": {"q = (1/2, 1/2, 1/2)": [26, 26, 45, 45, 45, 45, 56, 56, 65, 65, 75, 75, 78, 78, 85, 85, 88, 88, 98, 98, 100, 100, 104, 104, 108, 108, 126, 126, 141, 141, 144, 144, 148, 148, 154, 154, 164, 164, 168, 168, 183, 183, 186, 186, 205, 205, 218, 218, 227, 227, 237, 237, 247, 247, 254, 254, 262, 262, 280, 280], "q = (0, 0, 1/2)": [27, 27, 29, 29, 48, 48, 54, 54, 65, 65, 78, 78, 83, 83, 89, 89, 95, 95, 96, 96, 106, 106, 108, 108, 123, 123, 124, 124, 126, 126, 142, 142, 150, 150, 155, 155, 159, 159, 166, 166, 182, 182, 188, 188, 206, 206, 213, 213, 228, 228, 236, 236, 243, 243, 256, 256, 270, 270, 281, 281], "q = (0, 1/2, 0)": [28, 28, 41, 41, 51, 51, 56, 56, 69, 69, 70, 70, 78, 78, 84, 84, 94, 94, 98, 98, 107, 107, 119, 119, 120, 120, 131, 131, 133, 133, 135, 135, 141, 141, 156, 156, 158, 158, 164, 164, 180, 180, 192, 192, 199, 199, 205, 205, 228, 228, 237, 237, 244, 244, 250, 250, 275, 275, 292, 292], "q = (1/2, 0, 0)": [33, 37, 42, 44, 48, 49, 51, 52, 60, 63, 72, 72, 76, 81, 85, 91, 92, 92, 98, 107, 108, 113, 113, 113, 123, 124, 124, 126, 127, 129, 138, 140, 141, 152, 153, 155, 156, 160, 161, 172, 185, 185, 187, 192, 193, 193, 209, 211, 231, 232, 234, 235, 235, 242, 245, 248, 274, 278, 289, 292], "q = (1/2, 0, 1/2)": [34, 34, 42, 42, 46, 46, 51, 51, 65, 65, 70, 70, 74, 74, 86, 86, 95, 95, 100, 100, 108, 108, 114, 114, 123, 123, 129, 129, 134, 134, 138, 138, 143, 143, 156, 156, 156, 156, 164, 164, 185, 185, 192, 192, 199, 199, 203, 203, 231, 231, 238, 238, 240, 240, 246, 246, 275, 275, 291, 291], "q = (0, 1/2, 1/2)": [35, 35, 42, 42, 45, 45, 60, 60, 64, 64, 75, 75, 76, 76, 91, 91, 96, 96, 98, 98, 113, 113, 115, 115, 122, 122, 127, 127, 135, 135, 138, 138, 144, 144, 146, 146, 159, 159, 163, 163, 183, 183, 187, 187, 194, 194, 211, 211, 231, 231, 231, 231, 244, 244, 250, 250, 279, 279, 290, 290], "q = (1/2, 1/2, 0)": [41, 41, 47, 47, 50, 50, 56, 56, 64, 64, 69, 69, 74, 74, 80, 80, 90, 90, 96, 96, 100, 100, 108, 108, 112, 112, 132, 132, 141, 141, 142, 142, 149, 149, 155, 155, 159, 159, 167, 167, 181, 181, 186, 186, 206, 206, 217, 217, 229, 229, 233, 233, 247, 247, 258, 258, 261, 261, 281, 281]}, "dispersion_cm-1": {"(ζ, 0, 0)": {"ζ = 0": [0, 0, 0, 28, 32, 54, 59, 60, 64, 65, 74, 74, 84, 85, 88, 90, 94, 96, 98, 101, 103, 105, 108, 109, 109, 117, 124, 126, 126, 138, 139, 143, 150, 153, 154, 154, 158, 161, 164, 170, 180, 186, 189, 197, 201, 206, 216, 216, 224, 233, 233, 236, 241, 244, 246, 248, 261, 280, 280, 296], "ζ = 1/4*": [29, 29, 30, 38, 46, 50, 53, 55, 63, 68, 69, 70, 80, 83, 88, 88, 91, 94, 94, 99, 107, 109, 111, 113, 117, 119, 124, 126, 133, 139, 140, 141, 147, 148, 154, 155, 157, 158, 159, 171, 182, 184, 187, 195, 197, 200, 212, 213, 227, 232, 235, 235, 239, 243, 246, 249, 266, 280, 284, 294], "ζ = 1/2": [33, 37, 42, 44, 48, 49, 51, 52, 60, 63, 72, 72, 76, 81, 85, 91, 92, 92, 98, 107, 108, 113, 113, 113, 123, 124, 124, 126, 127, 129, 138, 140, 141, 152, 153, 155, 156, 160, 161, 172, 185, 185, 187, 192, 193, 193, 209, 211, 231, 232, 234, 235, 235, 242, 245, 248, 274, 278, 289, 292]}, "(0, ζ, 0)": {"ζ = 0": [0, 0, 0, 22, 33, 54, 59, 60, 64, 65, 74, 79, 84, 85, 88, 90, 93, 94, 96, 98, 103, 105, 106, 109, 110, 117, 122, 126, 126, 129, 138, 143, 150, 152, 154, 158, 161, 164, 164, 166, 180, 185, 189, 197, 198, 202, 212, 217, 224, 232, 233, 236, 242, 244, 246, 259, 261, 280, 280, 301], "ζ = 1/4*": [21, 25, 36, 41, 43, 46, 53, 61, 62, 62, 73, 76, 77, 80, 86, 90, 91, 94, 98, 101, 102, 108, 111, 114, 117, 120, 123, 126, 129, 130, 139, 142, 145, 152, 154, 154, 159, 161, 164, 167, 179, 184, 190, 195, 197, 201, 208, 212, 225, 231, 236, 238, 240, 241, 251, 256, 266, 280, 284, 298], "ζ = 1/2": [28, 28, 41, 41, 51, 51, 56, 56, 69, 69, 70, 70, 78, 78, 84, 84, 94, 94, 98, 98, 107, 107, 119, 119, 120, 120, 131, 131, 133, 133, 135, 135, 141, 141, 156, 156, 158, 158, 164, 164, 180, 180, 192, 192, 199, 199, 205, 205, 228, 228, 237, 237, 244, 244, 250, 250, 275, 275, 292, 292]}, "(0, 0, ζ)": {"ζ = 0": [0, 0, 0, 32, 42, 54, 59, 60, 64, 72, 74, 74, 84, 85, 88, 90, 94, 94, 96, 102, 103, 105, 109, 109, 109, 117, 122, 126, 126, 138, 143, 149, 150, 153, 154, 154, 158, 161, 164, 166, 180, 186, 187, 189, 201, 208, 213, 216, 224, 233, 236, 241, 244, 244, 246, 257, 261, 280, 280, 280], "ζ = 1/4*": [14, 16, 30, 32, 38, 51, 54, 63, 66, 66, 76, 77, 86, 87, 89, 90, 90, 91, 96, 97, 103, 107, 107, 112, 117, 120, 121, 125, 127, 134, 144, 145, 149, 151, 153, 157, 159, 159, 165, 166, 180, 185, 188, 189, 203, 209, 212, 215, 225, 233, 234, 238, 242, 244, 253, 256, 263, 276, 280, 281], "ζ = 1/2": [27, 27, 29, 29, 48, 48, 54, 54, 65, 65, 78, 78, 83, 83, 89, 89, 95, 95, 96, 96, 106, 106, 108, 108, 123, 123, 124, 124, 126, 126, 142, 142, 150, 150, 155, 155, 159, 159, 166, 166, 182, 182, 188, 188, 206, 206, 213, 213, 228, 228, 236, 236, 243, 243, 256, 256, 270, 270, 281, 281]}}, "density_of_states": {"bin_width_cm-1": 20, "percent_of_modes": [0, 5, 8, 9, 10, 10, 9, 11, 5, 8, 5, 7, 6, 3, 3]}, "mean_frequency_cm-1": 144, "mean_frequency_by_element_cm-1": {"Na": 140, "Ho": 109, "Cl": 152}, "debye_temperature_of_the_mean_frequency_K": 277, "widest_gap_cm-1": 0, "zero_point_energy_meV_per_atom": 26.8, "vibrational_free_energy_meV_per_atom": {"50 K": 26, "100 K": 20, "200 K": -3, "298 K": -38, "600 K": -187, "1000 K": -445}, "vibrational_entropy_J_per_K_mol_atoms": {"50 K": 5.7, "100 K": 15.0, "200 K": 29.1, "298 K": 38.3, "600 K": 55.3, "1000 K": 68.0}, "isochoric_heat_capacity_J_per_K_mol_atoms": {"50 K": 9.4, "100 K": 17.4, "200 K": 22.4, "298 K": 23.8, "600 K": 24.6, "1000 K": 24.8}, "isochoric_specific_heat_at_298_K_J_per_g_K": 0.532, "mean_on_site_force_constant_N_per_m": {"Na": 31, "Ho": 179, "Cl": 60}, "rms_displacement_along_one_axis_at_298_K_Å": {"Na": 0.188, "Ho": 0.123, "Cl": 0.165}, "rms_displacement_along_one_axis_at_0_K_Å": {"Na": 0.081, "Ho": 0.04, "Cl": 0.066}, "rms_displacement_by_axis_at_298_K_Å": {"Na": {"a": 0.182, "b": 0.154, "c": 0.217}, "Ho": {"a": 0.128, "b": 0.117, "c": 0.128}, "Cl": {"a": 0.165, "b": 0.156, "c": 0.174}}}, "ground_state": {"method": "r²SCAN+rVV10", "program": "our DFT code", "energy_above_hull_meV_per_atom": 4, "magnetic_order_without_4f_moments": "none"}, "notes_on_the_results": {"notes": ["The zone's boundary is listed only where a wave doubles the cell. The softest mode there has 48% of its kinetic energy on Cl, 28% on Ho and 24% on Na. Na moves furthest.", "The spectrum has no gap wider than 6 cm⁻¹.", "The remaining notes are on the crystal's structure and ground state.", "Its volume ends 5% smaller than in the measured structure from which it began, which is beyond the usual error."]}, "run_times": {"this_property": ["Our DFT code, r²SCAN+rVV10 single point (20 atoms, 32 k-points): 24 s on 4 vCPUs (AMD EPYC).", "Our DFT code, r²SCAN+rVV10 single point, 144 runs: from 9 s (20 atoms, 32 k-points) to 37 s (40 atoms, 16 k-points) on 16 vCPUs, summing to 46 min.", "Our DFT code, r²SCAN DFPT permittivity and Born charges with their ground state (20 atoms, 24 k-points, 96-point k-mesh for the field's response in a reduced basis): 3.6 min on 16 vCPUs (AMD EPYC).", "phonopy, phonon spectrum and thermal properties from given force constants (20 atoms): 4 s on 4 vCPUs (AMD EPYC).", "phonopy, phonon density of states from given force constants (20 atoms): 2 s on 4 vCPUs (AMD EPYC).", "phonopy, phonon dispersion from given force constants (20 atoms): 2 s on 4 vCPUs (AMD EPYC).", "Together these used 13 vCPU-hours."]}}